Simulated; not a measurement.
{"formula": "RbZn(HSeO3)2Cl", "space_group": "P2/c", "property": "elastic stiffness", "method": {"name": "r²SCAN, from the stresses under strains of about 1% with the atoms relaxed, at 0 K", "program": "dft", "known_error": "In our tests of r²SCAN on semiconductors and insulators without moments, the bulk modulus was typically 6% from the measured one (167 crystals), and the shear modulus 4%, mostly too high (57)."}, "notes": ["The constants are the independent ones, in Voigt's notation, with x along a and y in the plane of a and b.", "The first three moduli are a polycrystal's, as Hill's means of Reuss's and Voigt's bounds, and they give the sound speeds and the Debye temperature. The hydrostatic bulk modulus is a single crystal's, in the limit of zero pressure. The minimum conductivity is Cahill's estimate of what vibrations alone would carry in the same solid fully disordered, at high temperature, and isn't the crystal's.", "An elastically stable crystal can still have unstable vibrations.", "The remaining notes are on the crystal's structure and ground state.", "The gap in r²SCAN is typically 20 to 30% too narrow, by our tests."], "structure": {"cell": {"a": 6.426, "b": 6.157, "c": 10.733, "beta": 103.28}, "sites": [["Rb", "2e", 0, 0.1628, 0.25], ["Zn", "2f", 0.5, 0.5605, 0.25], ["H", "4g", 0.0687, 0.341, 0.589], ["Se", "4g", 0.2954, 0.311, 0.9886], ["Cl", "2f", 0.5, 0.9338, 0.25], ["O", "4g", 0.0326, 0.2155, 0.926], ["O", "4g", 0.2463, 0.4523, 0.1157], ["O", "4g", 0.3135, 0.491, 0.3835]], "relaxed_in": "r²SCAN", "starting_structure": "a measured one from the Crystallography Open Database"}, "values": {"bulk_modulus_GPa": 27.1, "shear_modulus_GPa": 12.8, "young_modulus_GPa": 33.3, "poisson_ratio": 0.3, "elastically_stable": true, "elastic_constants_GPa": {"C11": 45.2, "C12": 16.0, "C13": 20.4, "C22": 28.2, "C23": 18.4, "C33": 87.3, "C44": 16.4, "C55": 15.4, "C66": 6.3, "C15": -0.2, "C25": 1.2, "C35": -10.7, "C46": -1.1}, "density_g_per_cm3": 3.55, "hydrostatic_bulk_modulus_GPa": 24.2, "bulk_modulus_bounds_GPa": [24.2, 30.0], "shear_modulus_bounds_GPa": [11.0, 14.7], "universal_anisotropy_index": 1.9, "bulk_over_shear_modulus": 2.11, "young_moduli_along_x_y_z_GPa": [34.8, 20.4, 64.3], "linear_compressibilities_along_x_y_z_per_TPa": [11.1, 27.1, 3.18], "longitudinal_sound_speed_km_per_s": 3.53, "transverse_sound_speed_km_per_s": 1.9, "mean_sound_speed_km_per_s": 2.12, "debye_temperature_K": 251, "minimum_lattice_thermal_conductivity_W_per_m_K": 0.64}, "ground_state": {"method": "r²SCAN", "program": "dft", "energy_above_hull_meV_per_atom": 0, "magnetic_order": "none"}, "run_times": {"this_property": ["r²SCAN relaxation in a fixed cell for the elastic constants, 9 runs (26 atoms, 48 k-points): from 16 s (4 steps) to 39 s (7 steps) on 16 vCPUs (AMD EPYC), summing to 4.1 min."]}}